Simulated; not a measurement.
{"formula": "Ti4CrAl3", "space_group": "P4/mmm", "property": "magnetic ordering temperature, exchange couplings and magnons", "method": {"name": "r²SCAN linear response, with a classical Monte Carlo", "program": "The DFT code and UppASD 6.0.2"}, "notes": ["The spins are turned slightly, with all the electrons free to relax, and the energy is mapped on E = −Σ J e·e over pairs of unit vectors, so a positive J favours parallel spins.", "The Curie–Weiss temperature is much rougher than an ordering temperature, and can have the wrong sign where couplings compete.", "A coupling's neighbours are the number of such pairs that an atom of its first site has, on average.", "An element's sites are numbered as they come in the structure.", "The remaining notes are on the crystal's structure and ground state.", "r²SCAN puts the magnetic metals Cr, Fe and Co too low in energy beside many of their compounds, so one that has been made can seem unstable, most of all where that element is among its competing phases.", "r²SCAN can give a metal moments that are too large, or that the real one lacks, and can choose the wrong order."], "caution": "Some of these results are doubtful; see the notes after them.", "structure": {"cell": {"a": 3.074, "c": 13.191}, "sites": [["Ti", "2g", 0, 0, 0.1047], ["Ti", "2g", 0, 0, 0.3677], ["Cr", "1c", 0.5, 0.5, 0], ["Al", "1d", 0.5, 0.5, 0.5], ["Al", "2h", 0.5, 0.5, 0.2359]], "relaxed_in": "r²SCAN", "starting_structure": "a calculated one from the Alexandria database"}, "values": {"curie_temperature_K": 350, "mean_field_temperature_K": 507, "curie_weiss_temperature_K": 507, "model_keeps_the_order": true, "magnon_bandwidth_meV": 416, "mean_spins_by_hirshfeld_partitioning_μB": {"Cr": 0.83}, "chief_couplings": [{"pair": "Cr–Cr", "distance_Å": 3.07, "neighbours": 4, "J_meV": 18.5}, {"pair": "Cr–Cr", "distance_Å": 4.35, "neighbours": 4, "J_meV": 10.6}, {"pair": "Cr–Cr", "distance_Å": 6.15, "neighbours": 4, "J_meV": 0.6}, {"pair": "Cr–Cr", "distance_Å": 14.87, "neighbours": 16, "J_meV": 0.03}]}, "ground_state": {"method": "r²SCAN", "program": "dft", "energy_above_hull_meV_per_atom": 71, "magnetic_order": "ferrimagnetic"}, "notes_on_the_results": {"notes": ["In this calculation it is a metal. The moments on Ti1 (0.42 μB) and Ti2 (0.13 μB) count as induced, and not as spins. Induced moments are by Hirshfeld's partitioning. The spins of Cr are given the atoms' own moments, by Hirshfeld's partitioning, since the DFT code's figure for the moment that turns with each is much smaller, or of the other sign. The magnons depend on that choice, and are rough.", "All of one atom's couplings add up to: Cr +131 meV. The model fades them out between 12 and 24 Å, and each sum is of the faded ones, though the chief couplings are given whole.", "In the model this order is stable against every small turn, so no spiral, canting or other order lies lower.", "In one direction its order has next to no stiffness, since its layers or chains are hardly coupled or since couplings cancel, and a lone layer or chain of such spins never quite orders. So the Monte Carlo's figure is only an estimate: the temperature at which the order spreads across the finite sample that was simulated, or across one of its layers. Whether and where the real crystal orders would depend on its anisotropy and on quantum fluctuations, which are left out.", "The magnons are from linear spin-wave theory without anisotropy, and the stiffness D of ħω = Dq² is 2390 meV Å², the geometric mean of three principal values that run from 980 to 3700. That is an exchange stiffness A of 2.7 pJ/m. The stiffness is for the crystal's own net moment, which is 0.43 times the sum of the model's spins. With the two so far apart, neither stiffness is given as a value. The higher magnons would be broadened by the electrons' spin flips. The model holds these small moments at a fixed size, so its magnons may be far off.", "The response is on a k-mesh of 784 points, with a smearing of 0.1 eV.", "Moments this small change their size as they turn, which the model leaves out, so the temperatures may be wrong by a factor of two or more.", "A metal's distant couplings converge slowly. In our test on 142 metals of up to 16 atoms, by the force theorem, a k-mesh 1.5 times as fine, with the couplings faded out by 36 Å, changed the mean-field temperature by a median 1%. It changed those stiffnesses and magnon speeds that we would give as values by a median 3%, and one in ten by over 14%, and it reversed the order's stability against small turns in 9 of the metals."]}, "run_times": {"this_property": ["r²SCAN single point (8 atoms, 128 k-points, spin-polarised, light settings): 9 s on 4 vCPUs (Intel Xeon).", "r²SCAN single point with exchange couplings (8 atoms, 784 k-points, spin-polarised): 7.3 min on 4 vCPUs (Intel Xeon).", "UppASD, classical Heisenberg Monte Carlo temperature scan with the model's ground state and spin waves (1 spin and 229 couplings per cell, supercells of some thousands of spins): 5.4 min on 2 vCPUs (AMD EPYC).", "Together these used 41 vCPU-minutes."]}}